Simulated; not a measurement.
{"formula": "Sc5In2Si", "space_group": "I4/mcm", "property": "magnetic ground state among collinear orders", "method": {"name": "r²SCAN", "program": "dft", "known_error": "On metals with no moment on V to Ni or in an f shell in our tests, it told rightly whether a magnet has a net moment or is an antiferromagnet in 4 of 7, gave moments to 7 of 18 that have no magnetic order, and made weak magnets' moments several times too large. Its competing phases and elements may have used any of our builds. Put on one zero, their energies agreed within 0.13 meV per atom in nine of ten, but about one magnetic run in fifty ended in another state."}, "notes": ["The moments are spins alone, and a site's is that within a sphere whose radius is about 0.4 of its atom's shortest bond.", "A label such as Sc1 counts that element's sites, in the structure's order.", "The polarisation is averaged over about 0.1 eV."], "caution": "Some of these results are doubtful; see the notes after them.", "structure": {"cell": {"a": 11.277, "c": 5.476}, "sites": [["Sc", "4b", 0, 0.5, 0.25], ["Sc", "16k", 0.0765, 0.2089, 0], ["In", "8h", 0.1639, 0.6639, 0], ["Si", "4a", 0, 0, 0.25]], "relaxed_in": "r²SCAN", "starting_structure": "a calculated one, made by putting other elements into a structure from the Materials Project or the Crystallography Open Database and relaxing it with the learned potential PET-OMat"}, "values": {"magnetic_order": "ferromagnetic", "kind_of_order_is_decided_in_this_method": false, "net_moment_μB_per_formula_unit": 0.62, "magnetisation_T": 0.041, "site_moments_μB": {"Sc1": 0.19, "Sc2": 0.05}, "spin_polarisation_at_fermi_level_percent": 12, "list_of_orders": [{"order": "parallel spins", "energy_meV_per_magnetic_atom": 0}, {"order": "spins opposed in half of the Sc1–Sc1 pairs at 7.97 Å", "energy_meV_per_magnetic_atom": 1.7}, {"order": "spins opposed in all of the Sc1–Sc1 pairs at 7.97 Å", "energy_meV_per_magnetic_atom": 2.3}, {"order": "no moments", "energy_meV_per_magnetic_atom": 10.1}]}, "ground_state": {"method": "r²SCAN", "program": "dft", "energy_above_hull_meV_per_atom": 29}, "notes_on_the_results": {"notes": ["By their coarse meshes of k-points, the list's energies can be several meV off.", "The magnetic order is undecided, since the lowest states are too close to rank with confidence. One of them has opposed spins and no net moment, and the values are for another. DFT often gives a metal weak moments that the real one lacks, so this one's may not be real.", "This is the lowest state found from nine collinear starts. The list's distances and energies, per magnetic atom, are from rougher runs with fewer k-points, on the structure relaxed from parallel spins. With the full k-points, and relaxed only where that promised a gain, the best other state lies 1.6 meV per magnetic atom higher. Most of the moment lies outside the spheres of the atoms that count as magnetic, so these energies aren't couplings between those atoms' spins. The atoms that count as magnetic here are 1/5 of the Sc."]}}